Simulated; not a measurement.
{"formula": "CsRb3W2S8", "space_group": "P-3m1", "property": "effective masses", "method": {"name": "r²SCAN+rVV10 without spin–orbit coupling or phonons, as the bare bands' conductivity masses, averaged over each edge's carriers at 300 K", "program": "The DFT code and BoltzTraP2 26.3.1", "known_error": "In our tests against HSE06 with spin–orbit coupling, r²SCAN's mean masses were 8% off for the electrons of 12 semiconductors and 13% off for the holes of nine, which were mostly too light."}, "notes": ["A carrier's mass is the harmonic mean over directions.", "The distance to the next band is the least at one k-point, among the states within 0.1 eV of the edge.", "The remaining notes are on the crystal's structure and ground state.", "The gap in r²SCAN+rVV10 is typically 20 to 30% too narrow, by our tests."], "structure": {"cell": {"a": 7.103, "c": 11.477}, "sites": [["Cs", "1a", 0, 0, 0], ["Rb", "1b", 0, 0, 0.5], ["Rb", "2d", "1/3", "2/3", 0.2298], ["W", "2d", "1/3", "2/3", 0.6948], ["S", "2d", "1/3", "2/3", 0.5056], ["S", "6i", 0.1652, 0.8348, 0.7591]], "relaxed_in": "r²SCAN+rVV10", "starting_structure": "a calculated one from the Alexandria database"}, "values": {"electron_mass_mₑ": 1.9, "electron_masses_by_direction_mₑ": {"in the ab plane": 1.6, "along c": 3.0}, "electron_density_of_states_mass_mₑ": 3.9, "effective_density_of_conduction_states_at_300_K_per_cm3": 2e+20, "conduction_bottom_at": "M", "distance_to_the_next_conduction_band_eV": 0.07, "hole_mass_mₑ": 2.2, "hole_masses_by_direction_mₑ": {"in the ab plane": 1.5, "along c": 17}, "hole_density_of_states_mass_mₑ": 7.2, "effective_density_of_valence_states_at_300_K_per_cm3": 4.9e+20, "valence_top_at": "Γ", "distance_to_the_next_valence_band_eV": 0.0}, "ground_state": {"method": "r²SCAN+rVV10", "program": "dft", "energy_above_hull_meV_per_atom": 104, "magnetic_order": "none"}, "run_times": {"this_property": ["r²SCAN+rVV10 single point with band energies, 5 runs (14 atoms, 36 k-points): from 8 s (bands at 24 k-points) to 36 s (bands at 147 k-points) on 16 vCPUs (Intel Xeon), summing to 2.2 min.", "r²SCAN+rVV10 single point with band energies (14 atoms, 36 k-points, bands at 1 k-point): 10 s on 4 vCPUs (Intel Xeon).", "BoltzTraP2, band interpolation and Boltzmann transport (14 atoms, 10 bands, 374 irreducible k-points): 6 s on 4 vCPUs (AMD EPYC).", "Together these used 36 vCPU-minutes."]}}